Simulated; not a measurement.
{"formula": "Y2Rh3Au", "space_group": "R-3m", "property": "Mössbauer parameters", "of": {"nucleus": "197Au"}, "method": {"name": "r²SCAN", "program": "dft", "known_error": "Those of linear gold(I) were 11 to 38% too small, and those of square-planar gold(III) up to 1.9 mm/s off, most of all where the measured one is near zero."}, "notes": ["Spin–orbit coupling is left out, which can move the gradients at and beside Au. In our tests it moved some heavy elements' by next to nothing, and Bi's in Bi₂Se₃ by over half.", "The line was fitted to shifts from −1.47 to +2.45 mm/s, so one outside that range may be further off."], "structure": {"cell": {"a": 5.386, "c": 13.077}, "sites": [["Y", "6c", 0, 0, 0.376], ["Rh", "9d", 0.5, 0, 0.5], ["Au", "3a", 0, 0, 0]], "relaxed_in": "r²SCAN", "starting_structure": "a calculated one from the Alexandria database"}, "values": {"sites": {"Au": {"isomer_shift_mm_per_s": null, "quadrupole_splitting_mm_per_s": -2.64, "Vzz_1e21_V_per_m2": -24.9, "asymmetry": 0, "Vzz_axis": "along c"}}}, "ground_state": {"method": "r²SCAN", "program": "dft", "energy_above_hull_meV_per_atom": 84, "magnetic_order": "none"}, "notes_on_the_results": {"notes": ["The parameters are for atoms at rest. Velocities are for the γ ray of 77.3 keV. The splitting has the sign of eQVzz, for the ground level's tabulated quadrupole moment Q of +547 mb (Stone, IAEA, INDC(NDS)-0833, 2021).", "At Au the isomer shift comes out as +4.76 mm/s.", "By Löwdin's projections in the DFT code, Au's d orbitals hold 9.50 electrons, and dxy + dx²−y² − (dxz + dyz)/2 − dz² is +0.04, with z along the axis of Vzz. These counts move charge from anions to cations, so they compare only between sites with like neighbours, and to about 0.03 electron. A positive imbalance makes Vzz more positive, but uneven p orbitals, which aren't counted, often outweigh it.", "The isomer shift is against a source in Pt, from the density at the nucleus by a straight line that is fitted to the measured shifts of 12 sites. It misses those by nearly a fifth of their range, so the shift isn't given as a value."]}, "run_times": {"this_property": ["r²SCAN single point with electric field gradients (6 atoms, 15×15×15 k-mesh): 1.7 min on 4 vCPUs (Intel Xeon).", "r²SCAN single point with electric field gradients on a coarser k-mesh as a check (6 atoms, 12×12×12 k-mesh): 26 s on 4 vCPUs (Intel Xeon).", "r²SCAN single point (6 atoms, 9×9×9 k-mesh): 15 s on 4 vCPUs (AMD EPYC).", "Together these used 9.5 vCPU-minutes."]}}